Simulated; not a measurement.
{"formula": "La2Zn4Ga3Sn", "space_group": "P-4m2", "property": "optical response and colour of a metal", "method": {"name": "r²SCAN", "program": "dft", "known_error": "In our tests on 21 metals, its reflectance near 633 nm missed the measured one by 4 percentage points in the median, but by 19 to 28 in copper, TiN and AuAl₂, and in an earlier test by 38 in VN."}, "notes": ["The spectrum is that of independent particles, without local fields or spin–orbit coupling. The free electrons' damping isn't calculated, but taken as 0.1 eV. The transitions between bands are smeared by 0.1 eV, and their lifetimes, which would smooth peaks and dips, are left out.", "A reflectance is a flat surface's at normal incidence, and the colour is that of its mirror reflection in daylight. They and ε are means over polarisations. The film is free-standing and has that mean ε, and the sunlight is AM1.5G. The sphere is far smaller than the wavelength, and a value for a range is a mean over photon energy.", "r²SCAN misplaces the f levels of La, so the transitions from or to them are unreliable.", "The lowest plasmon is taken as the first energy at which ε₁ rises through zero with an ε₂ under 2, or under 5 if that zero is sharp. The strongest peak of energy loss can lie far higher. Over 8 eV ε₁ often grazes zero, so the plasmon can be many eV wide, and another zero could have counted. Its energy hasn't been tested against measurement."], "structure": {"cell": {"a": 4.376, "c": 10.653}, "sites": [["La", "2g", 0, 0.5, 0.2386], ["Zn", "1a", 0, 0, 0], ["Zn", "1b", 0.5, 0.5, 0], ["Zn", "2g", 0, 0.5, 0.6455], ["Ga", "1c", 0.5, 0.5, 0.5], ["Ga", "2g", 0, 0.5, 0.8739], ["Sn", "1d", 0, 0, 0.5]], "relaxed_in": "r²SCAN", "starting_structure": "a calculated one from the Alexandria database"}, "values": {"unscreened_plasma_energy_of_free_electrons_eV": 4.02, "least_unscreened_plasma_energy_over_polarisations_eV": 2.92, "polarisation_of_plasmon_and_onset": "across c", "lowest_plasmon_eV": 13.07, "interband_onset_eV": null, "reflectance_percent": {"450 nm": 58, "550 nm": 58, "633 nm": 59, "650 nm": 59}, "permittivity_at_633_nm": {"ε1": -1.0, "ε2": 28}, "interband_ε2": {"0.5 eV": 70, "0.75 eV": 45, "1 eV": 30, "1.25 eV": 27, "1.5 eV": 26, "2 eV": 27, "3 eV": 19, "5 eV": 7.5}, "plasmonic_quality_−ε1/ε2_at_633_nm": 0.04, "colour_CIELAB": {"L*": 81, "a*": 1, "b*": 1, "C*": 1}, "sunlight_absorbed_by_an_opaque_piece_percent": 38, "daylight_through_a_10_nm_film_percent": 18, "width_of_hyperbolic_range_eV": 0.0, "absorption_of_a_small_sphere_in_water_um2_per_um3": {"400 to 700 nm": 12, "700 to 1350 nm": 4.9}, "mean_interband_ε2_from_800_to_2500_nm": 37}, "ground_state": {"method": "r²SCAN", "program": "dft", "energy_above_hull_meV_per_atom": 21, "magnetic_order": "none"}, "notes_on_the_results": {"notes": ["The free electrons' plasma energy is 4.02 eV (4.5 across c and 2.9 along c). The plasmon is given for light polarised across c, where the crystal conducts best. That polarisation's ε₁ first rises through zero at 1.45 eV, but with an ε₂ of 25 that is too damped to count as a plasmon. The lowest zero that is sharp, or has little loss, is the plasmon at 13.07 eV.", "For light polarised across c, the ε₂ of the transitions between bands is already over 1 at 0.3 eV, the lowest energy that is looked at, so no onset is given. A clear window, in which it stays under 1 just above the plasmon, is looked for only where the plasmon lies under 5 eV.", "At 633 nm, depending on the polarisation, it reflects 61% across c and 57% along c, a contrast of 3 points by the unrounded values.", "The absorption of a small sphere of it in water has no strong, clear peak between 0.5 and 5 eV, but rises to 68 μm² per μm³ by 5 eV. The sphere's plasmon needs ε₁ near −3.5 and a small ε₂.", "From 0.97 eV to 1.44 eV, ε₁ is negative for one polarisation and positive for another. But to count as hyperbolic it has to be larger in size than ε₂ in both, and no such range is 0.05 eV wide. Within that stretch it comes nearest at 1.24 eV, where ε is −4.2 + 26i across c and 4.9 + 32i along c."]}, "run_times": {"this_property": ["r²SCAN single point with independent-particle optics (10 atoms, 294 k-points, 147-point k-mesh for the optics, 145 bands, k·p interpolation between the k-points): 72 s on 4 vCPUs (AMD EPYC)."]}}